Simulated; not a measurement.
{"formula": "Tl2NbCl6", "space_group": "I4/mmm", "property": "Bader charges", "method": {"name": "r²SCAN+rVV10, with Bader's analysis of the density", "program": "our DFT code", "known_error": "In our tests on over 100 crystals, our DFT code's and VASP's mean charges of an element differed by 0.01 e in the median, and by about 0.3 e at most, in perchlorates, where our DFT code's match a calculation with all the electrons."}, "notes": ["Sites are numbered by element in the order of the structure's list, and are given only where an element's atoms differ by 0.05 e or more.", "A Bader charge is not an oxidation state: in a salt it's usually smaller, and in an alloy it also counts how the atoms share the space.", "Our own script averages the atoms' charges, and gives any maximum of the density on a bond between two like atoms of a non-metal or metalloid to those atoms.", "The values leave out spin–orbit coupling.", "The remaining notes are on the crystal's structure and ground state.", "Without a U, the gap in r²SCAN+rVV10 of a compound with moments on an open d shell can be several times too narrow.", "r²SCAN+rVV10 can choose the wrong magnetic order, or give one to a crystal that really has none."], "structure": {"cell": {"a": 7.169, "c": 9.247}, "sites": [["Tl", "4d", 0, 0.5, 0.25], ["Nb", "2a", 0, 0, 0], ["Cl", "4e", 0, 0, 0.256], ["Cl", "8h", 0.2407, 0.2407, 0]], "relaxed_in": "r²SCAN+rVV10", "starting_structure": "a calculated one, made by putting other elements into a structure from the Materials Project or the Crystallography Open Database and relaxing it with the learned potential PET-OMat"}, "values": {"mean_charges_e": {"Tl": 0.8, "Nb": 2.19, "Cl": -0.63}, "charges_of_unlike_sites_e": {"Cl1": -0.6, "Cl2": -0.65}, "mean_basin_volumes_Å3": {"Tl": 30.0, "Nb": 11.8, "Cl": 27.6}}, "ground_state": {"method": "r²SCAN+rVV10", "program": "our DFT code", "energy_above_hull_meV_per_atom": 0, "magnetic_order": "antiferromagnetic"}, "notes_on_the_results": {"notes": ["The remaining notes are on the crystal's structure and ground state.", "The crystal's relaxation began in space group Fm-3m with 9 atoms in the primitive cell, and didn't keep that symmetry."]}, "run_times": {"this_property": ["Our DFT code, r²SCAN+rVV10 single point with Bader charges (18 atoms, 128 k-points, spin-polarised): 30 s on 16 vCPUs (Intel Xeon)."]}}